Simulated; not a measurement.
{"formula": "Ca2Hf7O16", "space_group": "R-3", "property": "point defect", "of": {"defect": "V on Hf's site", "site": ["Hf", "3a", 0, 0, 0]}, "method": {"name": "HSE06 supercell at one k-point, with the atoms held where r²SCAN left them after a search in PBEsol, and corrected for its size", "program": "VASP 6.6.1, with our DFT code for the band gap and the permittivities, and pydefect 0.10.1 for the correction", "known_error": "Twelve levels of V to Ni in five semiconductors, none an oxide or halide, lay 0.2 eV too near the valence band on average and up to 0.75."}, "notes": ["VASP then ran HSE06 on six of the defect's structures and on the perfect cell, with the atoms held. Those are the states that were stable in r²SCAN or might become so, with any other spin that lay lowest in PBEsol but that neither of the two could hold, and the hybrid hasn't tested any other charge. The valence-band top is the perfect cell's highest level, moved by r²SCAN's step from its k-point to the true top, and the gap of 6.0 eV is HSE06's by our DFT code. These values leave out spin–orbit coupling, which hardly changes the ground state's gap.", "Where V has a partly filled d or f shell, its levels are less sure, since its structures and spins come from semilocal functionals, and a hybrid too can misplace such a shell.", "Only the nearest neighbours are listed, so longer bonds may be left out.", "The remaining notes are on the crystal's structure and ground state.", "The gap in r²SCAN is typically 20 to 30% too narrow, by our tests."], "caution": "Some of these results are doubtful; see the notes after them.", "values": {"host_band_gap_eV": 5.98, "stable_charges": null, "transition_levels": [{"charges": "+2/+1", "above_valence_band_eV": null, "below_conduction_band_eV": null}, {"charges": "+1/0", "above_valence_band_eV": 1.85, "below_conduction_band_eV": 4.13}, {"charges": "0/-1", "above_valence_band_eV": 2.87, "below_conduction_band_eV": 3.1}, {"charges": "-1/-2", "above_valence_band_eV": 4.55, "below_conduction_band_eV": 1.43}, {"charges": "-2/-3", "above_valence_band_eV": 5.48, "below_conduction_band_eV": 0.5}]}, "structure": {"cell": {"a": 6.327, "c": 26.355}, "sites": [["Ca", "6c", 0, 0, 0.3333], ["Hf", "3a", 0, 0, 0], ["Hf", "18f", 0.0016, 0.3725, 0.8859], ["O", "6c", 0, 0, 0.238], ["O", "6c", 0, 0, 0.4263], ["O", "18f", 0.0076, 0.2882, 0.9596], ["O", "18f", 0.0135, 0.2876, 0.1361]], "relaxed_in": "r²SCAN", "starting_structure": "a calculated one from the Materials Project"}, "ground_state": {"method": "r²SCAN", "program": "our DFT code", "energy_above_hull_meV_per_atom": 3, "magnetic_order": "none"}, "notes_on_the_results": {"notes": ["Charges from +2 to −3 were calculated, in a supercell of 75 atoms whose images lie 9.5 Å apart. There, at one mean-value k-point, away from Γ, VASP relaxed 31 defect structures with PBEsol, and then, with r²SCAN, the best at each charge that the defect held. A relaxation stops, often at its first step in the second functional, once it is predicted to gain under 4 meV more in the first or 8 meV in the second, and that gain is counted. One that runs out of steps may have up to 50 meV left. The size correction (after Kumagai and Oba) uses a static permittivity of 18.3 to 18.9 by axis. Of two sites it is on the one that is lowest at a charge of +1, by 0.24 eV in PBEsol. Its other charges were started only there, and on another site its levels may differ.", "The study in r²SCAN has these doubts. At a charge of +2, but for the move of the valence-band top to HSE06's, holes are bound hardly more deeply than in the perfect crystal, if at all, and may lie on the host. So that charge isn't counted. Whether a charge more positive than +1 is stable isn't known, since that turns on an energy that this method can't give. The hybrid ran only on its structures, so a level beside a charge of +2 isn't settled here either.", "As the Fermi level rises through the gap, the defect's charge seems to go from +2 to +1, then 0, then −1, then −2, then −3. (+2/+1) isn't settled, and came out 0.66 eV above the valence-band top and 5.32 eV below the conduction-band bottom. (+1/0) lies 1.85 eV above the valence-band top and 4.13 eV below the conduction-band bottom. (0/−1) lies 2.87 eV above the valence-band top and 3.10 eV below the conduction-band bottom. (−1/−2) lies 4.55 eV above the valence-band top and 1.43 eV below the conduction-band bottom. (−2/−3) lies 5.48 eV above the valence-band top and 0.50 eV below the conduction-band bottom.", "Counting from the valence-band top, the study from r²SCAN's energies, in the same gap, has (+2/+1) at 0.62 eV; (+1/0) at 2.40 eV; (0/−1) at 3.23 eV; (−1/−2) at 4.53 eV; (−2/−3) at 5.37 eV. Not all of that study's levels are settled.", "At a charge of +1, it has 6 O at 1.90 to 1.94 Å, where Hf had 6 O at 2.09 Å. At a charge of 0, with one unpaired electron and 94% of the atoms' spin on one V, it has 6 O at 1.98 Å, where Hf had 6 O at 2.09 Å. At a charge of +2, with one unpaired electron and 71% of the atoms' spin on one O, it has 6 O at 1.77 to 2.14 Å, where Hf had 6 O at 2.09 Å. At a charge of −1, with two unpaired electrons and 98% of the atoms' spin on one V, it has 6 O at 2.06 to 2.09 Å, where Hf had 6 O at 2.09 Å. At a charge of −2, with three unpaired electrons and 98% of the atoms' spin on one V, it has 6 O at 2.18 Å, where Hf had 6 O at 2.09 Å.", "At a charge of +2, HSE06 leaves a force of 1.2 eV/Å, net of any in the perfect cell, on an atom, so that state might gain up to some tenths of an eV by relaxing.", "In r²SCAN another spin lay about as low at a charge of −3. The hybrid may not have been run with that spin, so such a charge may be more stable than it seems here.", "In the study in r²SCAN, the last electron at a charge of −3 is bound hardly more deeply, if at all, than one that traps itself in the perfect crystal, which gains perhaps 1.08 eV with its self-interaction avoided. So it may belong or pass to the host, and that charge may not be stable. HSE06 often makes so wide a gap too narrow, by a few tenths of an eV or, in the widest, by over 2 eV, so levels may lie further from one edge or both than is given, and one just inside the true gap may be missed."]}, "run_times": {"this_property": ["Our DFT code, r²SCAN single point (25 atoms, 32 k-points): 12 s on 4 vCPUs (Intel Xeon 6975P-C).", "Our DFT code, HSE06 single point with band energies (25 atoms, 25 k-points, bands at 2 k-points): 86 s on 16 vCPUs (AMD EPYC).", "Our DFT code, r²SCAN single point with band energies (25 atoms, 81 k-points, bands at 4 k-points): 24 s on 4 vCPUs (Intel Xeon 6975P-C).", "Our DFT code, r²SCAN DFPT Γ-point phonons, permittivity and Born charges with their ground state (25 atoms, 32 k-points, further k-points of its own for the field's response): 3.0 min on 4 vCPUs (AMD EPYC 9R45).", "pydefect, finite-size charge corrections, 38 runs: 2 to 3 s each on 4 vCPUs, summing to 85 s.", "Its runs, timed or not, include those on the perfect crystal, and the semilocal search for the defect's structures."]}}